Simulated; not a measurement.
{"formula": "Ba3In7Sn4", "space_group": "C2/m", "property": "relaxed structure and formation energy", "method": {"name": "r²SCAN", "program": "dft", "known_error": "On alloys and other crystals with few anions or none in our tests, it missed measured formation enthalpies by 0.05 eV per atom and volumes by 1.5% on average. Its competing phases and elements may have used any of our builds. Put on one zero, their energies agreed within 0.13 meV per atom in nine of ten, but about one magnetic run in fifty ended in another state."}, "notes": ["A learned potential took the relaxation's first steps, and DFT finished it. No distortion of lower symmetry was looked for, except any that an order of spins or orbitals brings, so the crystal may be unstable against one.", "The values with spin–orbit coupling rest on a further run, with no atom moved. All the others leave it out.", "The hull is built from a list of measured and predicted phases of these elements, in the same method. Most of those were relaxed by a learned potential and then loosely by DFT, which in a few left the potential's cell as it was.", "The states at the Fermi level are averaged over about 0.1 eV.", "A label such as Ba1 counts that element's sites, in the structure's order.", "The formation energy is relative to bcc Ba, tetragonal In and grey Sn.", "Our list of phases has no other structure of this formula, so none was compared.", "r²SCAN puts grey tin, the reference for Sn, about 0.1 eV per atom too far below white tin, the metal (against the real difference in Mehl et al., arXiv:2010.07168). So a metal's formation energy can be about 0.1 eV too high for each Sn atom, as our fit to measured intermetallics also finds, with a wide scatter. That changes its energy above the hull only where elemental Sn is a competing phase."], "values": {"formation_energy_eV_per_atom": -0.451, "energy_above_hull_meV_per_atom": 56, "cohesive_energy_eV_per_atom": 3.02, "band_gap_eV": 0.0, "states_at_fermi_level_per_eV_per_atom": 0.37, "unenhanced_sommerfeld_coefficient_mJ_per_K2_per_mol_of_atoms": 0.87, "density_g_per_cm3": 6.44, "volume_Å3_per_atom": 31.14, "magnetic_order": "none", "formation_energy_with_spin_orbit_eV_per_atom": -0.453, "band_gap_with_spin_orbit_eV": 0.0, "states_at_fermi_level_with_spin_orbit_per_eV_per_atom": 0.37, "dimensions_of_bonding": 3, "is_polar": false, "nearest_neighbours_Å": {"In–Sn": 2.99, "Ba–In": 3.6, "Ba–Sn": 3.67}, "neighbours": {"Ba1": "6 Sn (2 at 3.70 and 4 at 3.73 Å) and 10 In (4 at 3.96, 2 at 4.07 and 4 at 4.24 Å)", "Ba2": "10 In at 3.60 to 4.20 Å and 4 Sn (2 at 3.67 and 2 at 3.75 Å) [2 more Sn at 4.28 to 4.41 Å]", "In1": "2 Sn at 3.38 Å, 6 In (4 at 3.39 and 2 at 3.44 Å) and 4 Ba at 3.75 Å", "In2": "3 Sn (2 at 3.02 and 1 at 3.17 Å), 3 In (2 at 3.38 and 1 at 3.44 Å) and 4 Ba (2 at 3.60, 1 at 4.05 and 1 at 4.07 Å) [2 more In at 3.88 Å]", "In3": "4 Sn (2 at 2.99, 1 at 3.08 and 1 at 3.10 Å), 1 In at 3.37 Å and 5 Ba (2 at 3.62, 2 at 3.96 and 1 at 4.20 Å) [2 more In at 4.18 Å]", "In4": "3 Sn (1 at 3.04 and 2 at 3.20 Å), 5 In (1 at 3.37, 2 at 3.38 and 2 at 3.39 Å) and 4 Ba (1 at 3.66, 1 at 3.72 and 2 at 4.24 Å)", "Sn1": "6 In at 2.99 to 3.38 Å and 3 Ba (2 at 3.67 and 1 at 3.70 Å) [1 more Ba at 4.28 Å]", "Sn2": "5 In at 3.02 to 3.17 Å and 4 Ba (2 at 3.73 and 2 at 3.75 Å) [1 more Ba at 4.41 Å]"}, "lowest_mixture_of_other_formulas": [{"formula": "BaIn4", "space_group": "I4/mmm", "share_of_atoms": 0.625, "formation_energy_eV_per_atom": -0.513, "structure_is_from": "the Materials Project"}, {"formula": "BaSn2", "space_group": "P-3m1", "share_of_atoms": 0.268, "formation_energy_eV_per_atom": -0.696, "structure_is_from": "the Materials Project"}, {"formula": "Sn", "share_of_atoms": 0.107}], "energy_above_that_mixture_meV_per_atom": 56}, "structure": {"cell": {"a": 19.023, "b": 4.88, "c": 11.638, "beta": 126.19}, "sites": [["Ba", "2a", 0, 0, 0], ["Ba", "4i", 0.3149, 0, 0.3135], ["In", "2c", 0, 0, 0.5], ["In", "4i", 0.1537, 0, 0.4331], ["In", "4i", 0.3228, 0, 0.9606], ["In", "4i", 0.4979, 0, 0.6999], ["Sn", "4i", 0.1311, 0, 0.8594], ["Sn", "4i", 0.3456, 0, 0.7197]], "relaxed_in": "r²SCAN", "before_relaxation": {"source": "a calculated one from the Alexandria database", "space_group": "C2/m", "cell": {"a": 19.189, "b": 4.927, "c": 11.636, "beta": 125.92}, "sites": [["Ba", "2a", 0, 0, 0], ["Ba", "4i", 0.3144, 0, 0.3124], ["In", "2c", 0, 0, 0.5], ["In", "4i", 0.154, 0, 0.4334], ["In", "4i", 0.3221, 0, 0.9635], ["In", "4i", 0.4961, 0, 0.6998], ["Sn", "4i", 0.1285, 0, 0.854], ["Sn", "4i", 0.3442, 0, 0.7205]]}}, "notes_on_the_results": {"notes": ["The relaxed crystal is itself among the listed phases, one from Alexandria.", "No moments survive from a start with parallel spins."]}, "run_times": {"relaxation_and_ground_state": ["The learned potential PET-MAD, first guess at the structure, which DFT may not use (14 atoms): 17 s on 4 vCPUs (AMD EPYC).", "r²SCAN single point, 2 runs (14 atoms): 15 s (81 k-points, light settings) and 28 s (24 k-points, spin-polarised) on 4 vCPUs (AMD EPYC).", "r²SCAN single point, 2 runs (14 atoms): 15 s (81 k-points, spin-polarised, light settings) and 18 s (240 k-points) on 16 vCPUs (AMD EPYC).", "r²SCAN relaxation (14 atoms, 96 k-points, 9 steps): 27 s on 16 vCPUs (AMD EPYC).", "r²SCAN single point with band energies (14 atoms, 120 k-points, bands at 168 k-points): 36 s on 16 vCPUs (AMD EPYC).", "r²SCAN single point with density of states (14 atoms, 54 k-points, 432-point k-mesh for the density of states): 22 s on 16 vCPUs (AMD EPYC).", "r²SCAN+SOC single point with density of states (14 atoms, 54 k-points, 432-point k-mesh for the density of states): 67 s on 16 vCPUs (AMD EPYC).", "Together these used 53 vCPU-minutes."]}}